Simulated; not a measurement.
{"formula": "Sr2Rh3Ge2", "space_group": "Pmma", "property": "optical response and colour of a metal", "method": {"name": "r²SCAN", "program": "dft", "known_error": "In our tests on 21 metals, its reflectance near 633 nm missed the measured one by 4 percentage points in the median, but by 19 to 28 in copper, TiN and AuAl₂, and in an earlier test by 38 in VN."}, "notes": ["The spectrum is that of independent particles, without local fields or spin–orbit coupling. The free electrons' damping isn't calculated, but taken as 0.1 eV. The transitions between bands are smeared by 0.1 eV, and their lifetimes, which would smooth peaks and dips, are left out.", "A reflectance is a flat surface's at normal incidence, and the colour is that of its mirror reflection in daylight. They and ε are means over polarisations. The film is free-standing and has that mean ε, and the sunlight is AM1.5G. The sphere is far smaller than the wavelength, and a value for a range is a mean over photon energy.", "The lowest plasmon is taken as the first energy at which ε₁ rises through zero with an ε₂ under 2, or under 5 if that zero is sharp. The strongest peak of energy loss can lie far higher. Over 8 eV ε₁ often grazes zero, so the plasmon can be many eV wide, and another zero could have counted. Its energy hasn't been tested against measurement."], "values": {"unscreened_plasma_energy_of_free_electrons_eV": 2.49, "least_unscreened_plasma_energy_over_polarisations_eV": 2.22, "polarisation_of_plasmon_and_onset": "along b", "lowest_plasmon_eV": 12.35, "interband_onset_eV": null, "reflectance_percent": {"450 nm": 52, "550 nm": 49, "633 nm": 52, "650 nm": 53}, "permittivity_at_633_nm": {"ε1": -1.3, "ε2": 18}, "interband_ε2": {"0.5 eV": 38, "0.75 eV": 24, "1 eV": 23, "1.25 eV": 31, "1.5 eV": 29, "2 eV": 17, "3 eV": 10, "5 eV": 4.5}, "plasmonic_quality_−ε1/ε2_at_633_nm": 0.07, "colour_CIELAB": {"L*": 76, "a*": 2, "b*": -1, "C*": 3}, "sunlight_absorbed_by_an_opaque_piece_percent": 46, "daylight_through_a_10_nm_film_percent": 29, "width_of_hyperbolic_range_eV": 0.0, "absorption_of_a_small_sphere_in_water_um2_per_um3": {"400 to 700 nm": 18, "700 to 1350 nm": 4.8}, "mean_interband_ε2_from_800_to_2500_nm": 27}, "structure": {"cell": {"a": 10.074, "b": 4.111, "c": 7.345}, "sites": [["Sr", "2a", 0, 0, 0], ["Sr", "2f", 0.25, 0.5, 0.3469], ["Rh", "2e", 0.25, 0, 0.6925], ["Rh", "4j", 0.0613, 0.5, 0.6691], ["Ge", "2c", 0, 0, 0.5], ["Ge", "2f", 0.25, 0.5, 0.8778]], "relaxed_in": "r²SCAN", "starting_structure": "a calculated one, made by putting other elements into a structure from the Materials Project or the Crystallography Open Database and relaxing it with the learned potential PET-OMat"}, "ground_state": {"method": "r²SCAN", "program": "dft", "energy_above_hull_meV_per_atom": 70, "magnetic_order": "none"}, "notes_on_the_results": {"notes": ["The free electrons' plasma energy is 2.49 eV (2.5 along a, 2.7 along b and 2.2 along c). The plasmon is given for light polarised along b, where the crystal conducts best. That polarisation's ε₁ first rises through zero at 0.65 eV, but with an ε₂ of 31 that is too damped to count as a plasmon. The lowest zero that is sharp, or has little loss, is the plasmon at 12.35 eV.", "Up to 8 eV, the mean ε₂ of the transitions between bands has a local peak of 32 at 1.4 eV. For light polarised along b, the ε₂ of the transitions between bands is already over 1 at 0.3 eV, the lowest energy that is looked at, so no onset is given. A clear window, in which it stays under 1 just above the plasmon, is looked for only where the plasmon lies under 5 eV.", "At 633 nm, by axis, ε is −1.7 + 14i along a, −3.6 + 26i along b and 1.4 + 13i along c. Depending on the polarisation, it reflects 51% along a, 60% along b and 45% along c, a contrast of 15 points.", "Between 0.5 and 5 eV, a small sphere of it in water absorbs with its most prominent peak at 4.32 eV, where its cross-section for each volume is 84 μm² per μm³ and ε is −2.5 + 3.6i for the polarisation that absorbs most. The sphere's plasmon needs ε₁ near −3.5 and a small ε₂.", "From 3.51 eV to 5.57 eV, ε₁ is negative for one polarisation and positive for another, and that is the widest of several such stretches. But to count as hyperbolic it has to be larger in size than ε₂ in both, and no such range is 0.05 eV wide. Within that stretch it comes nearest at 4.52 eV, where ε is −0.41 + 3.6i along a, −1.4 + 3.4i along b and 2.2 + 7.1i along c."]}, "run_times": {"this_property": ["r²SCAN single point with independent-particle optics (14 atoms, 192 k-points, 96-point k-mesh for the optics, 236 bands, k·p interpolation between the k-points): 2.8 min on 4 vCPUs (AMD EPYC)."]}}